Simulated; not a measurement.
{"formula": "Ti5NbC4", "space_group": "C2/m", "property": "electric field gradients and quadrupole couplings", "method": {"name": "r²SCAN", "program": "dft", "known_error": "In our tests on 74 crystals, none a known magnet or with a U, 83 quadrupole couplings lay typically 10% from the measured ones, but small ones can be far off, and in four salts with nearly degenerate d orbitals Fe's Mössbauer splittings were mostly 1.6 to 3 times too large."}, "notes": ["The gradients are for atoms at rest. Vzz is the tensor's principal value of largest size. A coupling is the size of eQVzz/h, for the isotope's tabulated quadrupole moment Q (Stone, IAEA, INDC(NDS)-0833, 2021). A site's number counts its element's sites in the structure's order.", "The gradients are those of the magnetic state, whose order, uneven filling of the orbitals or slight distortion can give a site a gradient or an asymmetry that the structure's symmetry forbids. Where it makes a site's atoms differ, the largest is given. An NQR line leaves out the hyperfine field of that order, which would split it."], "caution": "The crystal's structure or ground state is in some doubt; see the notes after the results.", "values": {"sites": {"Ti1": {"Vzz_1e21_V_per_m2": 7.78, "asymmetry": 0.12, "isotope": "49Ti", "quadrupole_coupling_size_MHz": 46.5, "highest_NQR_line_MHz": 9.94}, "Ti2": {"Vzz_1e21_V_per_m2": 1.37, "asymmetry": 0.72, "isotope": "49Ti", "quadrupole_coupling_size_MHz": 8.21, "highest_NQR_line_MHz": 1.66}, "Ti3": {"Vzz_1e21_V_per_m2": -4.71, "asymmetry": 0.13, "isotope": "49Ti", "quadrupole_coupling_size_MHz": 28.1, "highest_NQR_line_MHz": 6.01}, "Nb": {"Vzz_1e21_V_per_m2": -3.38, "asymmetry": 0.03, "Vzz_axis": "towards a neighbouring C", "isotope": "93Nb", "quadrupole_coupling_size_MHz": 26.2, "highest_NQR_line_MHz": 4.36}, "C1": {"Vzz_1e21_V_per_m2": 0.51, "asymmetry": 0.28}, "C2": {"Vzz_1e21_V_per_m2": -0.35, "asymmetry": 0.47}}}, "structure": {"cell": {"a": 13.296, "b": 3.105, "c": 6.167, "beta": 104.83}, "sites": [["Ti", "2a", 0, 0, 0], ["Ti", "4i", 0.3331, 0, 0.1782], ["Ti", "4i", 0.335, 0, 0.6469], ["Nb", "2c", 0, 0, 0.5], ["C", "4i", 0.1723, 0, 0.5949], ["C", "4i", 0.4966, 0, 0.2393]], "relaxed_in": "r²SCAN", "starting_structure": "a calculated one from the Alexandria database"}, "ground_state": {"method": "r²SCAN", "program": "dft", "energy_above_hull_meV_per_atom": 75, "magnetic_order": "ferromagnetic", "kind_of_order_is_decided_in_this_method": false}, "notes_on_the_results": {"notes": ["By Löwdin's projections, Nb's d orbitals hold 4.00 electrons, and dxy + dx²−y² − (dxz + dyz)/2 − dz² is −0.11, with z along the axis of Vzz. These counts move charge from anions to cations, so they compare only between sites with like neighbours, and to about 0.03 electron. A positive imbalance makes Vzz more positive, but uneven p orbitals, which aren't counted, often outweigh it.", "At Ti1, Ti2, Ti3, C1 and C2, a coarser mesh of k-points may change the gradient by up to a quarter, or by 0.04 × 10²¹ V/m² where it is small.", "The remaining notes are on the crystal's structure and ground state.", "The magnetic order is undecided, since the lowest states are too close to rank with confidence. DFT often gives a metal weak moments that the real one lacks, so this one's may not be real."]}, "run_times": {"this_property": ["r²SCAN single point with electric field gradients, 2 runs (10 atoms, spin-polarised): 85 s (1,440 k-points) and 2.6 min (3,159 k-points) on 16 vCPUs (AMD EPYC).", "r²SCAN single point (10 atoms, 756 k-points, spin-polarised): 40 s on 16 vCPUs (AMD EPYC).", "Together these used 75 vCPU-minutes."]}}